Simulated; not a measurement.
{"formula": "RuSiP3O11", "space_group": "R-3c", "property": "altermagnetism and spin splitting", "method": {"name": "r²SCAN", "program": "dft", "known_error": "Its classing of a given order agreed with a second analysis for all 137 antiferromagnets in our tests, and r²SCAN overstated the largest splitting by 40% in the one metal that we set against photoemission (Yang et al., arXiv:2405.12575)."}, "notes": ["These values belong to the calculated collinear order, which may well not be the real one, and another order would have others.", "A mean splitting is over a k-mesh with points where symmetry allows no splitting, which in our tests made it typically 5% too low, and can hide most of a small one.", "The remaining notes are on the crystal's structure and ground state.", "r²SCAN can choose the wrong magnetic order, or give one to a crystal that really has none."], "caution": "Some of these results are doubtful; see the notes after them.", "values": {"is_altermagnet": true, "largest_spin_moment_within_a_sphere_μB": 0.65, "wave_type": "g", "mean_splitting_in_the_top_1_eV_of_filled_states_eV": 0.001, "mean_splitting_in_the_bottom_1_eV_of_empty_states_eV": 0.0, "largest_splitting_in_those_filled_states_eV": 0.006, "is_clearly_below_other_sorts_of_order": false, "best_other_order_less_best_altermagnet_meV_per_magnetic_atom": 0.1}, "measured": ["Measured: ordered moment 0.35 μB (for Ru, at 0.08 K, by neutron diffraction, on a powder)."], "structure": {"cell": {"a": 8.275, "c": 39.4}, "sites": [["Ru", "12c", 0, 0, 0.1588], ["Si", "12c", 0, 0, 0.04], ["P", "36f", 0.0012, 0.2956, 0.2865], ["O", "6b", 0, 0, 0], ["O", "18e", 0.2104, 0, 0.25], ["O", "36f", 0.0484, 0.2048, 0.5532], ["O", "36f", 0.0884, 0.2241, 0.8727], ["O", "36f", 0.096, 0.2315, 0.1891]], "relaxed_in": "r²SCAN", "starting_structure": "a calculated one from the Materials Project"}, "ground_state": {"method": "r²SCAN", "program": "dft", "energy_above_hull_meV_per_atom": 19, "magnetic_order": "antiferromagnetic", "kind_of_order_is_decided_in_this_method": false}, "notes_on_the_results": {"notes": ["In the calculated order, spins are parallel out to 4.82 Å, and opposed in all of the Ru–Ru pairs at 7.19 Å and in all at 7.63 Å. The real crystal's pattern can be another.", "It is an altermagnet, of g-wave type. No translation or inversion takes one spin's atoms to the other's, but a twofold rotation does. So the two spins' bands are split, with a sign that changes across four surfaces through Γ. Of the orders that were searched, the best that isn't an altermagnet lies within 1 meV per Ru of it, which is too close to rank. That compares the best order of each sort on the structure and k-points of the search's rougher runs, and so leaves out what each gains by relaxing. An order that alternates from cell to cell is no altermagnet. For each of the 3 distinct ways to double the cell, the one that is most like this order was also run, with no atom moved from this order's own relaxed structure. The lowest of those, which alternates across the (012) planes, lies within 1 meV per Ru of it, which is too close to rank. The energy that is given for the best other order counts the lowest of the doubled cells too.", "The splittings leave out spin–orbit coupling, and are between each band and the same band of the other spin at its k-point. The largest splitting found in the top 1 eV of the filled states is 0.006 eV, between −0.64 and −0.64 eV from the valence top, at a point near k = (0.29, 0.14, 0.25). Bands are paired in order of energy, which understates a splitting where they cross. Here k is in the reciprocal axes of the conventional cell.", "The remaining notes are on the crystal's structure and ground state.", "The magnetic order is undecided, since the lowest states are too close to rank with confidence.", "Without a U, the gap in r²SCAN of a compound with moments on an open d shell can be several times too narrow.", "The ground state leaves out spin–orbit coupling, which is strong on Ru, and can change or remove the moments, and with them the order and any gap."]}, "run_times": {"this_property": ["r²SCAN single point, 4 runs (spin-polarised): from 20 s (64 atoms, 32 k-points) to 72 s (128 atoms, 16 k-points) on 16 vCPUs (AMD EPYC), summing to 3.4 min."]}}